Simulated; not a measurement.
{"formula": "HgN2Br2", "space_group": "C2/m", "property": "electric field gradients and quadrupole couplings", "method": {"name": "r²SCAN+rVV10", "program": "dft", "known_error": "These runs use's own PAW data, which differ from the ground state's."}, "notes": ["The gradients are for atoms at rest. Vzz is the tensor's principal value of largest size. A coupling is the size of eQVzz/h, for the isotope's tabulated quadrupole moment Q (Stone, IAEA, INDC(NDS)-0833, 2021).", "Spin–orbit coupling is left out, which can move the gradients at and beside Hg. In our tests it moved some heavy elements' by next to nothing, and Bi's in Bi₂Se₃ by over half.", "We haven't compared a gradient at Hg with measurement, so the known error doesn't cover it.", "The remaining notes are on the crystal's structure and ground state.", "In a crystal of molecules, the gap in r²SCAN+rVV10 was typically 35 to 45% narrower than by G₀W₀ in our tests."], "caution": "The crystal's structure or ground state is in some doubt; see the notes after the results.", "structure": {"cell": {"a": 6.597, "b": 4.731, "c": 9.647, "beta": 65.93}, "sites": [["Hg", "2a", 0, 0, 0], ["N", "4i", 0.0685, 0, 0.5181], ["Br", "4i", 0.3968, 0, 0.8178]], "relaxed_in": "r²SCAN+rVV10", "starting_structure": "a calculated one from the Alexandria database"}, "values": {"sites": {"Hg": {"Vzz_1e21_V_per_m2": -46.6, "asymmetry": 0.09, "Vzz_axis": "towards a neighbouring Br", "isotope": "201Hg", "quadrupole_coupling_size_MHz": 436, "highest_NQR_line_MHz": 218}, "N": {"Vzz_1e21_V_per_m2": -11.7, "asymmetry": 0.01, "isotope": "14N", "quadrupole_coupling_size_MHz": 5.76, "highest_NQR_line_MHz": 4.33}, "Br": {"Vzz_1e21_V_per_m2": 41.5, "asymmetry": 0.09, "isotope": "79Br", "quadrupole_coupling_size_MHz": 310, "highest_NQR_line_MHz": 155}}}, "ground_state": {"method": "r²SCAN+rVV10", "program": "dft", "energy_above_hull_meV_per_atom": 10, "magnetic_order": "none"}, "notes_on_the_results": {"notes": ["The remaining notes are on the crystal's structure and ground state.", "The crystal's relaxation moved far from the starting structure."]}, "run_times": {"this_property": ["r²SCAN+rVV10 single point with electric field gradients (5 atoms, 300 k-points): 12 s on 4 vCPUs (Intel Xeon)."]}}